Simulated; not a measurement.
{"material": "amorphous SiO₂/largely crystalline HfO₂ with an oxide layer of 50% Be and 50% Cs", "family": "dipole layers between amorphous silica and largely crystalline hafnia", "design": {"dopant": "Cs", "codopant": "Be", "share": 50}, "added_cations_1e14_per_cm2": {"Be": 3.63, "Cs": 3.63}, "method": "Learned potentials made this structure. NEP89 quenched the two films, and PET-MAD relaxed them, and then, with every mass set to 25 u, melted the middle of the stack at 5000 K, held it at 3200 K for 4.5 ps, cooled it to 1400 K in 9 ps and then to 100 K, and relaxed it. r²SCAN at 500 eV (PAW, Γ point, dipole correction) then relaxed it for up to 12 steps, towards 0.12 eV/Å. Atoms tagged 0 stayed where the potentials put them, and those tagged 2 moved as one body. The undoped stacks' and crystalline oxides' values were calculated beforehand in the DFT code, with the same PAW files. A threshold shift is the vacuum step of a blank, which is the same stack with a layer of HfO₂, less this stack's.", "check_against_measurements": "This method missed its check: for six elements, differences between mean shifts were 0.32 V off, where 0.25 was allowed and predicting no change gives 0.44. That supports a large change's direction, and not its size. The other quantities are unchecked. No measured shift was compared for Be. No measured shift was compared for Cs.", "limits": "There is no silicon channel, gate metal or fixed charge, and the layer was put at the interface by hand. The potentials have no explicit long-range electrostatics. PET-MAD's energies favour large dipoles more than r²SCAN's do, so it probably exaggerates differences between layers. The slab's free faces can set its gap. The melt's height is fixed by an assumed volume for each oxide, which the added thickness mostly repeats.", "note": "This is one small glass. Its step scatters from glass to glass by 0.6 to 1.2 V, depending on the layer, so only the mean of many is a prediction. A state's shares are as the DFT code divides it among the atoms, and another division would give other shares.", "zero_of_the_shifts": "The blank only adds HfO₂ to HfO₂, which should shift nothing, yet its vacuum step lies 0.26 ± 0.05 V from that of the stack with no layer, for an unknown cause. So the zero of these shifts is unsure by about that much, and those from the blank were mostly more negative than the measured ones.", "threshold_shift_of_all_cells_V": {"mean": -1.373, "standard_error": 0.101, "cells": 124, "mean_from_the_stack_with_no_layer": -1.105}, "r2SCAN": {"vacuum_step_hafnia_less_silica_eV": -1.09, "slab_gap_eV": 4.11, "highest_filled_state_shares": {"O": 0.93, "Si": 0.0, "Hf": 0.06, "Be": 0.0, "Cs": 0.0}, "lowest_empty_state_shares": {"O": 0.4, "Si": 0.0, "Hf": 0.6, "Be": 0.0, "Cs": 0.0}, "threshold_shift_V": -0.435, "largest_force_left_eV_per_angstrom": 0.095, "dopants": {"Be": {"effective_coordination_number": 2.95, "oxygen_bond_angstrom": 1.53, "share_of_its_oxygens_on_Si": 0.55, "share_of_its_oxygens_on_Hf": 0.55}, "Cs": {"effective_coordination_number": 7.62, "oxygen_bond_angstrom": 3.244, "share_of_its_oxygens_on_Si": 0.62, "share_of_its_oxygens_on_Hf": 0.48}}, "Si_O_Si_bridges": 44, "oxygens_on_one_Si": 8, "O_O_bonds": 0}, "structure_from_the_learned_potentials": {"cell_angstrom": [10.5, 10.5, 29.0], "elements": "O Si Si O O O Si O O O O Si O Si Si O Si Si O O O Si Si O O O O O O O O O Si O O O Si Si O O O Si O O O O Si O Si O Si O O O O Si O O Si Si O O Si Si O O Si O Si O O O Hf O O Hf O O Hf O O O Hf Hf Hf O O Hf O O Hf O O Hf O O O Hf O O O O O O Hf Hf O O O O O O O O O O O Hf Hf O O O O O O Hf Hf O O Hf O O Hf Hf Hf O O O O Hf O Hf Hf Hf Be O Cs Be Cs Cs O O Cs O Be O O Be", "tags": "11011110011110101111101110110111100101000000001100000110011111001001000012212211222112212211122211111112211121121222122111212212221122222111122111111111111111", "positions_angstrom": [[1.57, 2.529, 9.726], [1.83, 8.186, 9.381], [0.545, 3.571, 8.845], [1.156, 3.591, 12.154], [10.341, 4.401, 9.975], [8.402, 2.441, 14.326], [5.091, 2.912, 11.58], [4.433, 6.752, 5.258], [5.133, 9.379, 5.754], [7.387, 8.909, 9.672], [4.839, 5.48, 9.468], [6.843, 5.076, 11.456], [6.962, 9.262, 12.159], [8.955, 9.348, 6.895], [4.042, 9.48, 10.93], [5.259, 4.156, 5.314], [9.922, 7.062, 10.934], [6.596, 8.222, 10.957], [7.794, 4.439, 12.606], [5.402, 2.473, 10.015], [6.893, 6.681, 11.388], [8.358, 6.497, 8.148], [2.326, 0.009, 13.189], [5.329, 4.53, 11.803], [3.523, 2.642, 11.766], [4.256, 7.725, 7.695], [9.004, 6.676, 9.638], [0.615, 8.021, 10.388], [6.817, 6.023, 8.072], [6.125, 2.352, 12.751], [9.133, 8.009, 11.984], [4.972, 8.149, 10.806], [5.783, 1.007, 9.348], [9.848, 2.943, 7.871], [9.446, 10.3, 8.109], [3.501, 9.614, 12.445], [4.066, 5.213, 5.692], [1.926, 2.438, 11.353], [5.896, 3.523, 7.724], [5.955, 1.586, 5.799], [10.474, 4.151, 5.581], [6.244, 3.152, 6.178], [1.408, 8.662, 7.932], [2.59, 8.597, 5.691], [10.284, 9.016, 5.969], [8.441, 7.936, 7.468], [7.225, 3.278, 13.671], [9.144, 10.373, 10.897], [6.064, 0.06, 6.412], [7.864, 3.404, 5.992], [1.165, 8.214, 6.398], [2.559, 4.74, 5.244], [1.379, 4.453, 7.748], [7.399, 1.006, 9.334], [1.661, 0.966, 12.034], [1.242, 4.994, 6.196], [0.971, 6.608, 6.227], [2.575, 6.721, 9.367], [8.597, 9.517, 12.198], [8.415, 10.252, 9.456], [5.015, 0.16, 10.49], [7.167, 4.417, 10.005], [9.262, 3.897, 6.656], [3.867, 6.323, 8.485], [2.798, 9.336, 9.943], [5.434, 0.229, 7.912], [4.122, 8.143, 6.097], [1.154, 9.526, 13.808], [6.134, 4.733, 8.786], [9.126, 5.378, 7.298], [7.634, 10.082, 6.255], [3.843, 5.244, 7.291], [5.36, 2.377, 19.143], [5.476, 7.759, 21.939], [5.475, 10.482, 21.746], [0.173, 2.472, 17.83], [8.975, 7.758, 21.938], [7.227, 5.272, 23.7], [1.93, 0.165, 19.577], [7.666, 9.226, 19.457], [8.978, 10.482, 21.746], [0.225, 2.832, 23.75], [8.976, 3.98, 23.327], [9.003, 0.308, 19.566], [6.345, 4.47, 16.775], [3.725, 5.273, 23.7], [8.974, 2.508, 21.938], [3.658, 7.673, 17.807], [3.725, 8.081, 23.752], [7.225, 2.831, 23.756], [8.672, 5.162, 19.154], [0.3, 1.328, 20.092], [9.731, 3.607, 19.156], [8.977, 9.229, 23.329], [0.226, 8.081, 23.752], [0.226, 0.023, 23.703], [0.005, 5.953, 11.925], [2.128, 5.032, 19.554], [9.062, 7.156, 18.425], [5.391, 2.834, 17.228], [2.473, 8.836, 18.965], [5.393, 0.473, 18.252], [2.075, 6.374, 17.938], [0.224, 5.273, 23.7], [1.976, 3.979, 23.327], [0.502, 7.774, 18.495], [5.256, 8.093, 18.945], [5.068, 5.878, 17.513], [7.225, 0.022, 23.703], [4.137, 3.995, 19.62], [10.37, 3.227, 16.072], [8.977, 5.232, 21.743], [0.384, 6.195, 19.975], [1.976, 10.482, 21.746], [5.476, 5.233, 21.744], [5.476, 2.508, 21.94], [1.667, 0.801, 17.644], [5.476, 3.979, 23.327], [7.225, 6.644, 22.227], [6.72, 4.114, 19.162], [2.925, 0.642, 14.543], [0.046, 9.413, 19.516], [1.976, 2.507, 21.938], [7.065, 1.25, 20.104], [3.726, 2.832, 23.753], [3.725, 1.392, 22.228], [5.376, 5.659, 19.6], [7.226, 8.081, 23.754], [1.975, 5.233, 21.744], [1.976, 9.229, 23.328], [1.802, 3.533, 18.385], [3.739, 1.123, 20.092], [0.225, 6.643, 22.226], [5.476, 9.229, 23.329], [0.224, 1.393, 22.227], [1.975, 7.759, 21.936], [3.726, 0.023, 23.704], [3.602, 6.464, 20.108], [3.396, 8.859, 16.292], [1.727, 10.072, 16.006], [8.148, 5.028, 17.221], [7.225, 1.393, 22.229], [3.725, 6.644, 22.226], [5.772, 9.853, 19.71], [9.722, 2.164, 15.162], [7.236, 6.571, 20.074], [6.052, 0.136, 15.319], [10.315, 10.334, 14.138], [9.616, 6.259, 14.89], [2.964, 6.344, 12.501], [9.149, 1.095, 17.844], [0.093, 0.825, 15.236], [2.821, 3.448, 15.467], [8.952, 10.099, 13.604], [0.233, 4.548, 11.41], [6.384, 4.115, 14.808], [0.598, 8.561, 16.66], [7.958, 7.753, 19.282]]}, "structure_after_r2SCAN": {"cell_angstrom": [10.5, 10.5, 29.0], "elements": "O Si Si O O O Si O O O O Si O Si Si O Si Si O O O Si Si O O O O O O O O O Si O O O Si Si O O O Si O O O O Si O Si O Si O O O O Si O O Si Si O O Si Si O O Si O Si O O O Hf O O Hf O O Hf O O O Hf Hf Hf O O Hf O O Hf O O Hf O O O Hf O O O O O O Hf Hf O O O O O O O O O O O Hf Hf O O O O O O Hf Hf O O Hf O O Hf Hf Hf O O O O Hf O Hf Hf Hf Be O Cs Be Cs Cs O O Cs O Be O O Be", "tags": "11011110011110101111101110110111100101000000001100000110011111001001000012212211222112212211122211111112211121121222122111212212221122222111122111111111111111", "positions_angstrom": [[1.585, 2.548, 9.681], [1.837, 8.198, 9.379], [0.545, 3.571, 8.845], [1.115, 3.556, 12.136], [10.306, 4.372, 9.972], [8.267, 2.438, 14.262], [5.058, 2.94, 11.522], [4.433, 6.752, 5.258], [5.133, 9.379, 5.754], [7.37, 8.925, 9.63], [4.839, 5.48, 9.459], [6.836, 5.087, 11.414], [6.928, 9.226, 12.122], [8.955, 9.348, 6.895], [4.042, 9.486, 10.894], [5.259, 4.156, 5.314], [9.938, 7.074, 10.92], [6.575, 8.219, 10.896], [7.786, 4.462, 12.561], [5.359, 2.487, 9.964], [6.888, 6.685, 11.319], [8.358, 6.497, 8.148], [2.284, 0.022, 13.078], [5.316, 4.552, 11.754], [3.494, 2.689, 11.729], [4.256, 7.725, 7.695], [9.023, 6.683, 9.627], [0.625, 8.05, 10.393], [6.817, 6.023, 8.072], [6.093, 2.362, 12.664], [9.123, 7.997, 11.968], [4.955, 8.148, 10.747], [5.777, 1.016, 9.338], [9.848, 2.943, 7.871], [9.446, 10.3, 8.109], [3.478, 9.594, 12.404], [4.066, 5.213, 5.692], [1.914, 2.447, 11.302], [5.896, 3.523, 7.724], [5.955, 1.586, 5.799], [10.474, 4.151, 5.581], [6.244, 3.152, 6.178], [1.408, 8.662, 7.932], [2.59, 8.597, 5.691], [10.284, 9.016, 5.969], [8.441, 7.936, 7.468], [7.143, 3.32, 13.592], [9.11, 10.368, 10.901], [6.064, 0.06, 6.412], [7.864, 3.404, 5.992], [1.165, 8.214, 6.398], [2.559, 4.74, 5.244], [1.379, 4.453, 7.748], [7.394, 1.023, 9.326], [1.669, 0.941, 11.878], [1.242, 4.994, 6.196], [0.971, 6.608, 6.227], [2.576, 6.728, 9.367], [8.554, 9.491, 12.185], [8.406, 10.265, 9.449], [5.023, 0.175, 10.495], [7.172, 4.397, 9.985], [9.262, 3.897, 6.656], [3.867, 6.323, 8.485], [2.812, 9.361, 9.894], [5.434, 0.229, 7.912], [4.122, 8.143, 6.097], [1.078, 9.59, 13.69], [6.134, 4.733, 8.786], [9.126, 5.378, 7.298], [7.634, 10.082, 6.255], [3.843, 5.244, 7.291], [5.099, 2.578, 18.9], [5.216, 7.99, 21.676], [5.215, 10.713, 21.483], [-0.003, 2.696, 17.639], [8.716, 7.99, 21.675], [6.968, 5.504, 23.438], [1.681, 0.355, 19.344], [7.422, 9.455, 19.173], [8.718, 10.713, 21.483], [-0.035, 3.063, 23.488], [8.716, 4.211, 23.064], [8.756, 0.528, 19.3], [6.157, 4.654, 16.588], [3.465, 5.504, 23.438], [8.714, 2.739, 21.675], [3.439, 7.811, 17.6], [3.465, 8.312, 23.49], [6.965, 3.062, 23.493], [8.468, 5.412, 18.93], [0.053, 1.56, 19.829], [9.608, 3.911, 18.931], [8.717, 9.46, 23.066], [-0.034, 8.312, 23.489], [-0.034, 0.254, 23.44], [0.038, 5.96, 11.894], [1.866, 5.234, 19.3], [8.82, 7.395, 18.165], [5.151, 3.038, 17.006], [2.234, 9.046, 18.693], [5.105, 0.662, 18.006], [1.807, 6.562, 17.697], [-0.035, 5.504, 23.438], [1.716, 4.21, 23.064], [0.266, 7.999, 18.257], [5.036, 8.293, 18.715], [4.848, 6.074, 17.257], [6.966, 0.253, 23.44], [3.9, 4.215, 19.392], [10.242, 3.397, 15.854], [8.717, 5.464, 21.48], [0.123, 6.436, 19.738], [1.716, 10.713, 21.483], [5.216, 5.464, 21.482], [5.216, 2.739, 21.677], [1.483, 1.026, 17.44], [5.216, 4.21, 23.065], [6.965, 6.875, 21.964], [6.494, 4.333, 18.901], [2.854, 0.734, 14.399], [-0.189, 9.643, 19.272], [1.716, 2.738, 21.675], [6.807, 1.467, 19.837], [3.466, 3.063, 23.491], [3.465, 1.624, 21.966], [5.139, 5.857, 19.363], [6.966, 8.312, 23.492], [1.715, 5.464, 21.481], [1.716, 9.46, 23.065], [1.652, 3.736, 18.114], [3.485, 1.343, 19.846], [-0.035, 6.874, 21.964], [5.217, 9.46, 23.066], [-0.036, 1.624, 21.965], [1.715, 7.99, 21.673], [3.466, 0.254, 23.441], [3.348, 6.683, 19.823], [3.223, 8.934, 16.052], [1.618, 10.235, 15.865], [7.965, 5.223, 16.995], [6.965, 1.624, 21.966], [3.465, 6.875, 21.964], [5.52, 10.06, 19.461], [9.625, 2.262, 15.01], [6.993, 6.807, 19.812], [5.994, 0.225, 15.175], [10.242, 10.399, 14.031], [9.615, 6.345, 14.8], [2.97, 6.37, 12.524], [8.92, 1.352, 17.598], [0.047, 0.976, 15.032], [2.668, 3.519, 15.203], [8.862, 10.066, 13.603], [0.22, 4.543, 11.397], [6.249, 4.193, 14.649], [0.378, 8.785, 16.438], [7.691, 7.982, 18.997]]}, "run_times": ["melt and quench of 2 cells with the learned potential PET-MAD, 64 runs (158 atoms): 2,095 to 4,221 s each on 4 vCPUs (AMD EPYC, Intel Xeon).", "r²SCAN relaxation, 125 runs (158 atoms): 93 to 1,151 s each on 16 vCPUs (AMD EPYC, Intel Xeon).", "HSE06 single point, 4 runs (158 atoms): 336 to 896 s each on 16 vCPUs (AMD EPYC, Intel Xeon)."]}